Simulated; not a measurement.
{"material": "Ir(111) on Ta₂O₅(111) (B-type pentoxide structure)", "family": "metal films on oxides and halides", "design": {"metal": "Ir(111)", "substrate": "Ta2O5(111)"}, "interface": "Ir(111) on Ta₂O₅(111) (B-type pentoxide structure)", "metal_structure": "fcc", "model": "A clean film on a clean face, at 0 K. It is strained to a common cell with at least six of its atoms to a layer, and never to a smaller one or a multiple of that, even where the two lattices match, so it usually meets the face at many different sites. The work of adhesion is the work to part them, or twice the metal's surface energy if that is less. The contact angle follows from it by the Young–Dupré equation.", "method": "r²SCAN+rVV10 with PAW at 450 eV, in the DFT code. The learned potential PET-MAD searched for the face's reconstruction and the film's placing, and DFT relaxed the lowest that it found, with the ceramic's lower half held and the film's outer layers rigid. There is no dipole correction. Each material's crystal and surface energy, and an insulator's band edges, were calculated once beforehand, and aren't among this design's timed runs.", "check_against_measurements": {"summary": "The work of adhesion was compared with published wetting, mostly read at second hand (Harding 1970, Ogino 1973, Li 1992, Gladkikh 2015, and others). Nearly all is of liquid drops, whose works were divided by 0.78, the median ratio of the liquids' measured tensions to the calculated surface energies. On 46 pairs, changes were 0.73 J/m² off, against 0.84 for predicting none, but changes of substrate alone were no better than predicting none, and Fe, Co and Ni on silica came out about 1 J/m² too low. So the least change is supported only for a change of metal. A single contact angle, fitted to all pairs, does better, at 0.60. Pairs that reacted in the laboratory were left out, though some are allowed here, such as Ti on MgO. The angle was not scored, and the height and the barrier are unchecked. Three pairs that were found later, on Y₂O₃ and BaTiO₃, were missed by 0.4 to 0.6 J/m², and leave those figures nearly as they are. Only 16 of the listed crystals were compared, so the rest are unchecked, as are films of Sb, Bi and compounds.", "properties": {"work of adhesion": {"bar": "missed, with an error in a change of 0.73 J/m² where at most 0.45 was allowed, and 73% of signs right where 80% were needed", "least_change_taken_as_resolved": "0.8 J/m²"}}, "failed": {"a work of adhesion's change between two substrates": "an error in a change of 0.68 J/m², against a bar of 0.45 and 0.60 for predicting no change"}}, "warnings": ["There is no Hubbard U, and no spin unless the metal is a magnet, so electrons that pass to the oxide's cations are poorly described."], "work_of_adhesion_J_per_m2": 1.32, "work_to_part_J_per_m2": 1.32, "work_to_part_before_sides_relax_J_per_m2": 2.48, "work_to_part_by_PET_MAD_J_per_m2": 0.79, "contact_angle_degrees": 123, "metal_surface_energy_J_per_m2": 2.91, "ceramic_surface_energy_mean_of_both_faces_J_per_m2": 1.17, "first_layer_above_highest_ceramic_atom_angstrom": 1.93, "first_layer_to_nearest_ceramic_atom": {"Ir–O": {"least_angstrom": 1.95, "mean_angstrom": 2.64}, "Ir–Ta": {"least_angstrom": 2.83, "mean_angstrom": 3.25}}, "in_the_top_angstrom_of_a_cell_of_the_bare_face": "5 O and 2 Ta", "area_angstrom2": 50.1, "film_principal_strains": [0.047, -0.0611], "angle_as_laid_between_film_shortest_in_plane_bond_and_face_shortest_repeat_degrees": 20.1, "k_mesh": [4, 4, 1], "electron_barrier_with_HSE06_edges_eV": 1.55, "ceramic_HSE06_gap_on_its_mesh_eV": 4.79, "barrier_range_over_the_middle_atoms_eV": 0.42, "barrier_definition": "The bulk's HSE06 conduction edge, lined up on the electrostatic potential at the slab's middle atoms, less the slab's r²SCAN+rVV10 Fermi level. The range is the span of those atoms' line-ups. That span is between single sites of a thin, relaxed slab, and isn't the mean's error. In 173 test designs the innermost atoms alone moved the mean by at most about 0.25 eV.", "bulk_HSE06_and_r2SCAN_edges_seconds_on_16_CPUs": 100, "crystals": ["Ta₂O₅ is indexed in C2/c, with a = 12.782 Å, b = 4.846 Å, c = 5.512 Å, β = 104.2°, as DFT relaxed it. It started from the Crystallography Open Database's entry 1528678, of Nb2O5, which PET-MAD relaxed first."], "structure_relaxed_by_PET_MAD": {"cell_angstrom": [[6.835, 0.0, 0.0], [-0.453, 7.325, 0.0], [0.0, 0.0, 28.931]], "elements": ["O", "O", "O", "Ta", "O", "Ta", "O", "O", "Ta", "O", "Ta", "O", "O", "O", "O", "O", "O", "Ta", "O", "Ta", "O", "O", "Ta", "O", "Ta", "O", "O", "O", "O", "O", "O", "Ta", "O", "Ta", "O", "O", "Ta", "O", "Ta", "O", "O", "O", "Ir", "Ir", "Ir", "Ir", "Ir", "Ir", "Ir", "Ir", "Ir", "Ir", "Ir", "Ir", "Ir", "Ir", "Ir", "Ir", "Ir", "Ir", "Ir", "Ir", "Ir", "Ir", "Ir", "Ir", "Ir", "Ir", "Ir", "Ir", "Ir", "Ir", "Ir", "Ir"], "positions_angstrom": [[2.643, 1.044, 5.5], [0.061, 6.979, 5.936], [0.587, 2.85, 6.247], [2.49, 2.67, 6.421], [4.475, 2.781, 6.409], [2.071, 6.576, 6.381], [2.413, 4.797, 5.952], [5.806, 4.953, 7.202], [5.96, 3.128, 7.468], [3.934, 6.97, 7.013], [5.79, 6.835, 7.433], [1.188, 6.394, 7.989], [2.382, 2.05, 8.139], [6.637, 1.28, 8.318], [0.588, 3.772, 9.036], [4.845, 3.111, 9.109], [5.779, 6.126, 9.492], [1.007, 5.528, 9.813], [2.915, 5.445, 9.83], [1.219, 1.891, 9.84], [1.555, 0.135, 10.263], [4.431, 0.711, 10.404], [4.34, 6.275, 10.792], [2.622, 2.693, 10.843], [4.538, 2.648, 10.828], [6.566, 2.095, 11.132], [0.666, 5.025, 11.582], [4.931, 4.391, 11.678], [5.68, 6.852, 12.302], [3.1, 6.202, 12.41], [4.516, 1.837, 12.896], [6.517, 1.286, 13.146], [1.625, 1.225, 13.234], [6.369, 4.995, 13.179], [6.63, 3.223, 13.627], [2.682, 3.727, 13.866], [3.065, 1.934, 14.153], [0.904, 5.776, 14.257], [2.908, 5.648, 14.118], [4.852, 5.275, 14.47], [6.249, 0.726, 14.828], [3.135, 7.436, 14.852], [2.522, 4.265, 16.846], [6.844, 3.359, 16.892], [4.348, 2.472, 16.817], [3.172, 7.038, 16.865], [0.664, 6.027, 16.842], [5.022, 5.151, 16.671], [1.427, 8.977, 16.804], [5.762, 7.977, 16.802], [4.016, 3.972, 19.042], [1.488, 3.054, 19.086], [5.825, 2.114, 19.04], [4.685, 6.72, 18.981], [2.188, 5.801, 19.016], [6.489, 4.889, 19.022], [2.856, 8.553, 19.049], [0.348, 7.61, 19.008], [5.489, 3.658, 21.217], [2.982, 2.743, 21.217], [0.476, 1.827, 21.217], [6.173, 6.405, 21.217], [3.667, 5.49, 21.217], [1.161, 4.574, 21.217], [4.352, 8.237, 21.217], [1.845, 7.321, 21.217], [2.603, 4.269, 23.431], [6.932, 3.353, 23.431], [4.425, 2.438, 23.431], [3.288, 7.016, 23.431], [0.782, 6.1, 23.431], [5.11, 5.184, 23.431], [1.466, 8.847, 23.431], [5.794, 7.932, 23.431]]}, "structure_relaxed_by_DFT": {"cell_angstrom": [[6.835, 0.0, 0.0], [-0.453, 7.325, 0.0], [0.0, 0.0, 28.931]], "elements": ["O", "O", "O", "Ta", "O", "Ta", "O", "O", "Ta", "O", "Ta", "O", "O", "O", "O", "O", "O", "Ta", "O", "Ta", "O", "O", "Ta", "O", "Ta", "O", "O", "O", "O", "O", "O", "Ta", "O", "Ta", "O", "O", "Ta", "O", "Ta", "O", "O", "O", "Ir", "Ir", "Ir", "Ir", "Ir", "Ir", "Ir", "Ir", "Ir", "Ir", "Ir", "Ir", "Ir", "Ir", "Ir", "Ir", "Ir", "Ir", "Ir", "Ir", "Ir", "Ir", "Ir", "Ir", "Ir", "Ir", "Ir", "Ir", "Ir", "Ir", "Ir", "Ir"], "positions_angstrom": [[2.643, 1.044, 5.5], [0.061, 6.979, 5.936], [0.587, 2.85, 6.247], [2.49, 2.67, 6.421], [4.475, 2.781, 6.409], [2.071, 6.576, 6.381], [2.413, 4.797, 5.952], [5.806, 4.953, 7.202], [5.96, 3.128, 7.468], [3.934, 6.97, 7.013], [5.79, 6.835, 7.433], [1.188, 6.394, 7.989], [2.382, 2.05, 8.139], [6.637, 1.28, 8.318], [0.588, 3.772, 9.036], [4.845, 3.111, 9.109], [5.779, 6.126, 9.492], [1.007, 5.528, 9.813], [2.915, 5.445, 9.83], [1.219, 1.891, 9.84], [1.555, 0.135, 10.263], [4.431, 0.711, 10.404], [4.332, 6.279, 10.812], [2.616, 2.707, 10.828], [4.528, 2.648, 10.845], [6.575, 2.108, 11.106], [0.683, 5.037, 11.582], [4.956, 4.391, 11.663], [5.707, 6.849, 12.265], [3.107, 6.197, 12.382], [4.547, 1.857, 12.856], [6.558, 1.284, 13.102], [1.638, 1.224, 13.246], [6.37, 4.993, 13.174], [6.652, 3.229, 13.614], [2.682, 3.723, 13.657], [3.098, 1.974, 14.166], [0.889, 5.803, 14.285], [2.894, 5.599, 14.097], [4.854, 5.273, 14.413], [6.249, 0.688, 14.756], [3.187, 7.42, 14.699], [2.5, 4.268, 16.71], [6.827, 3.393, 16.743], [4.331, 2.496, 16.654], [3.184, 7.122, 16.71], [0.683, 6.084, 16.652], [5.002, 5.206, 16.625], [1.384, 8.988, 16.691], [5.734, 8.005, 16.707], [4.015, 4.03, 18.906], [1.482, 3.106, 18.944], [5.815, 2.157, 18.898], [4.678, 6.772, 18.842], [2.186, 5.842, 18.859], [6.5, 4.949, 18.871], [2.845, 8.594, 18.912], [0.353, 7.652, 18.858], [5.492, 3.718, 21.08], [2.985, 2.802, 21.08], [0.479, 1.886, 21.08], [6.176, 6.465, 21.08], [3.67, 5.549, 21.08], [1.163, 4.634, 21.08], [4.354, 8.296, 21.08], [1.848, 7.38, 21.08], [2.606, 4.328, 23.294], [6.934, 3.412, 23.294], [4.428, 2.497, 23.294], [3.29, 7.075, 23.294], [0.784, 6.16, 23.294], [5.112, 5.244, 23.294], [1.469, 8.907, 23.294], [5.797, 7.991, 23.294]]}, "notes_on_the_results": {"warnings": ["Relaxed from where they part, the two sides would give 1.40 J/m². The work to part is less, since a side lies lower when it's relaxed as it was first made."]}, "run_times": ["search of a film's placings with PET-MAD (74 atoms): 80 s on 16 vCPUs (AMD EPYC).", "r²SCAN+rVV10 relaxation of a slab, 5 runs (32 to 74 atoms): 34 to 249 s each on 16 vCPUs (AMD EPYC, Intel Xeon).", "r²SCAN+rVV10 levels of a slab (74 atoms): 70 s on 16 vCPUs (AMD EPYC)."]}